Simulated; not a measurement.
{"formula": "SrHfV2O8", "space_group": "C2/m", "property": "surface energy and band edges", "of": {"face": "(1 1 -2)", "termination": "O, with O at 0.74 Å beneath it as cut"}, "method": {"name": "r²SCAN on a slab, with HSE06 for the band edges that are marked so", "program": "dft", "known_error": "In our tests on ten faces, ionisation energies were on average 0.4 eV off in HSE06 and 0.8 in r²SCAN, and up to 1.1 and 1.7 too low (MgO), and seven faces' affinities 0.3 and 0.4 eV off on average, and up to 0.9 and 1.2; the surface energy is untested."}, "notes": ["The band edges are the crystal's own, and leave out the face's states in the gap.", "The cut isn't flat, but goes round some atoms.", "The cut breaks 6.4 Sr–O (2.57 to 2.58 Å) and 3.2 Hf–O (2.08 Å) bonds per nm², for the two new faces together.", "The slab is bare and stoichiometric. A learned potential (PET-OMat) chose its cut and starting positions, from which r²SCAN relaxed it, with its middle held. A reconstruction may have been missed.", "The values leave out spin–orbit coupling.", "The remaining notes are on the crystal's structure and ground state.", "In our tests on thirteen oxides of pentavalent V, the gap in r²SCAN was from 13% narrower than the measured one to 30% wider, and more often wider."], "values": {"surface_energy_J_per_m2": 0.61, "ionisation_energy_eV": 7.95, "electron_affinity_eV": 4.48, "ionisation_energy_hse06_eV": 8.7, "electron_affinity_hse06_eV": 4.08, "gap_at_face_eV": 2.88, "filled_surface_states_above_valence_top_eV": 0.59, "tensile_surface_stress_averaged_over_directions_N_per_m": 0.9, "outer_atoms_move_out_from_slab_middle_A": {"O": -0.12}}, "structure": {"cell": {"a": 8.736, "b": 5.731, "c": 7.344, "beta": 91.18}, "sites": [["Sr", "2a", 0, 0, 0], ["Hf", "2c", 0, 0, 0.5], ["V", "4i", 0.366, 0, 0.7265], ["O", "4i", 0.2307, 0, 0.5578], ["O", "4i", 0.2875, 0, 0.9281], ["O", "8j", 0.025, 0.2449, 0.293]], "relaxed_in": "r²SCAN", "starting_structure": "a calculated one, made by putting other elements into a structure from the Materials Project or the Crystallography Open Database and relaxing it with the learned potential PET-OMat", "slab": {"atoms": 72, "thickness_A": 17.6, "surface_cell": {"a": 5.22, "b": 12.07, "gamma": 95.7}}}, "ground_state": {"method": "r²SCAN", "program": "dft", "energy_above_hull_meV_per_atom": 1, "magnetic_order": "none"}, "run_times": {"this_property": ["The learned potential PET-OMat, first guess at the structure, which DFT may not use (12 atoms): 13 s on 4 vCPUs (AMD EPYC).", "The learned potential PET-OMat, screening and relaxations of candidate slabs, 3 runs (at most 128 atoms): from 1.9 min (1 face) to 7.2 min (12 faces) on 16 vCPUs (Intel Xeon), summing to 11 min.", "r²SCAN relaxation in a fixed cell, 6 runs (cell with vacuum): from 31 s (48 atoms, 6 k-points, 7 steps) to 90 s (72 atoms, 8 k-points, 7 steps) on 16 vCPUs, summing to 5.5 min.", "r²SCAN single point, 9 runs: from 16 s (24 atoms, 48 k-points) to 65 s (72 atoms, 8 k-points, cell with vacuum) on 16 vCPUs, summing to 4.9 min.", "r²SCAN single point, 3 runs: from 7 s (12 atoms, 72 k-points) to 46 s (48 atoms, 3 k-points, cell with vacuum) on 4 vCPUs, summing to 60 s.", "r²SCAN single point with band energies, 3 runs (72 atoms, cell with vacuum): from 1.8 min (12 k-points, bands at 22 k-points) to 2.5 min (8 k-points, bands at 22 k-points) on 16 vCPUs (Intel Xeon), summing to 6.3 min.", "r²SCAN single point with band energies, 2 runs (12 atoms, bands at 1 k-point): 12 s (36 k-points) and 13 s (48 k-points) on 4 vCPUs (Intel Xeon).", "HSE06 single point with band energies (12 atoms, 36 k-points, bands at 3 k-points): 18 s on 16 vCPUs (Intel Xeon).", "HSE06 single point, 3 runs (48 atoms, cell with vacuum): from 75 s to 4.1 min (both of those: 6 k-points) on 16 vCPUs, summing to 7.8 min.", "Together these used 9.7 vCPU-hours.", "These runs were for 3 cuts of its faces together."]}}